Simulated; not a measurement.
{"formula": "C14H19NO4", "space_group": "P-1", "property": "effective masses", "method": {"name": "r²SCAN+rVV10 without spin–orbit coupling or phonons, as the bare bands' conductivity masses, averaged over each edge's carriers at 300 K", "program": "The DFT code and BoltzTraP2 26.3.1"}, "notes": ["A carrier's mass is the harmonic mean over directions.", "The distance to the next band is the least at one k-point, among the states within 0.1 eV of the edge.", "A density-of-states mass gives the effective density of states at 300 K, and can lie under the conductivity mass where a band isn't parabolic.", "Values are capped at 50 mₑ. A heavier mass is only rough, and the interpolation's noise can make it far too light.", "Coordinates of k are in the reciprocal axes of the conventional cell.", "The remaining notes are on the crystal's structure and ground state.", "In a crystal of molecules, the gap in r²SCAN+rVV10 was typically 35 to 45% narrower than by G₀W₀ in our tests."], "caution": "Some of these results are doubtful; see the notes after them.", "structure": {"cell": {"a": 7.693, "b": 7.946, "c": 10.916, "alpha": 88.34, "beta": 72.6, "gamma": 84.91}, "sites": [["C", "2i", 0.0523, 0.3947, 0.2635], ["C", "2i", 0.0689, 0.6085, 0.8196], ["C", "2i", 0.1317, 0.7687, 0.2233], ["C", "2i", 0.1304, 0.9288, 0.17], ["C", "2i", 0.2288, 0.6299, 0.1502], ["C", "2i", 0.2292, 0.9547, 0.0416], ["C", "2i", 0.2388, 0.4565, 0.2118], ["C", "2i", 0.2913, 0.3133, 0.4081], ["C", "2i", 0.2981, 0.0128, 0.4137], ["C", "2i", 0.3197, 0.657, 0.0216], ["C", "2i", 0.3237, 0.8176, 0.9665], ["C", "2i", 0.3323, 0.1451, 0.87], ["C", "2i", 0.3389, 0.4578, 0.3137], ["C", "2i", 0.3645, 0.325, 0.5218], ["H", "2i", -0.0096, 0.5944, 0.9198], ["H", "2i", 0.0577, 0.0364, 0.2276], ["H", "2i", 0.059, 0.7515, 0.3241], ["H", "2i", 0.134, 0.7268, 0.8078], ["H", "2i", 0.15, 0.0123, 0.4526], ["H", "2i", 0.1784, 0.5062, 0.7945], ["H", "2i", 0.2824, 0.0789, 0.8022], ["H", "2i", 0.299, 0.5744, 0.3692], ["H", "2i", 0.3136, 0.3669, 0.1356], ["H", "2i", 0.3063, 0.2337, 0.5959], ["H", "2i", 0.3492, 0.9064, 0.3489], ["H", "2i", 0.3164, 0.2807, 0.8543], ["H", "2i", 0.3282, 0.4516, 0.5622], ["H", "2i", 0.3583, 0.9992, 0.4925], ["H", "2i", 0.3907, 0.5503, 0.9621], ["H", "2i", 0.4014, 0.8336, 0.8668], ["H", "2i", 0.4766, 0.1048, 0.8562], ["H", "2i", 0.4868, 0.45, 0.2683], ["H", "2i", 0.5129, 0.3006, 0.4892], ["O", "2i", 0.0952, 0.3267, 0.4668], ["O", "2i", 0.1637, 0.7207, 0.5716], ["O", "2i", 0.2263, 0.1167, 0.9987], ["O", "2i", 0.348, 0.1616, 0.3395], ["N", "2i", 0.0108, 0.6654, 0.6212]], "relaxed_in": "r²SCAN+rVV10", "starting_structure": "a measured one from the Crystallography Open Database"}, "values": {"electron_mass_mₑ": 5.2, "electron_masses_by_direction_mₑ": {"at 18° from [1−10]": 2.5, "at 20° from [110]": 5.9, "normal to the ab plane": "over 50"}, "electron_density_of_states_mass_mₑ": 5.1, "effective_density_of_conduction_states_at_300_K_per_cm3": 2.9e+20, "conduction_bottom_at": "zone-boundary point k = (0, 0.5, 0)", "distance_to_the_next_conduction_band_eV": 0.16, "hole_mass_mₑ": 11, "hole_masses_by_direction_mₑ": {"at 6° from c": 5.7, "at 25° from b": 12, "at 23° from the normal to the bc plane": 42}, "hole_density_of_states_mass_mₑ": 8.6, "effective_density_of_valence_states_at_300_K_per_cm3": 6.4e+20, "valence_top_at": "zone-boundary point k = (0.5, 0.5, 0.5)", "distance_to_the_next_valence_band_eV": 0.0}, "ground_state": {"method": "r²SCAN+rVV10", "program": "dft", "energy_above_hull_meV_per_atom": 262, "magnetic_order": "none"}, "notes_on_the_results": {"notes": ["Electrons, whose edge lies at the zone-boundary point k = (0, 0.5, 0): 2.54 mₑ at 18° from [1−10], 5.87 at 20° from [110] and 58 normal to the ab plane, with a harmonic mean of 5.16. Their density-of-states mass, with all bands and valleys, is 5.07 mₑ. At the edge's own wavevector, the next band lies 0.38 eV higher. Among the states within 0.1 eV of the edge, that vertical distance falls to about 0.16 eV.", "A check of the slopes at some points suggests that the interpolation makes the holes about 12% too heavy.", "The remaining notes are on the crystal's structure and ground state.", "Its volume ends 5% smaller than in the measured structure from which it began. The calculation leaves out thermal and zero-point expansion."], "on_the_method": {"known_error": "We have no test on crystals of molecules or on bands as narrow as its electrons' and holes', whose masses depend strongly on the functional, and whose real carriers often hop as small polarons."}}, "run_times": {"this_property": ["r²SCAN+rVV10 single point with band energies, 5 runs (76 atoms, 18 k-points): from 15 s (bands at 35 k-points) to 51 s (bands at 320 k-points) on 16 vCPUs (AMD EPYC), summing to 2.9 min.", "BoltzTraP2, band interpolation and Boltzmann transport (76 atoms, 7 bands, 329 irreducible k-points): 4 s on 4 vCPUs (AMD EPYC).", "Together these used 47 vCPU-minutes."]}}